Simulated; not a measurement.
{"formula": "YPS4", "space_group": "P-1", "property": "dielectric response", "method": {"name": "r²SCAN perturbation theory for the field, and r²SCAN+rVV10 finite displacements for the vibrations, at 0 K", "program": "dft", "known_error": "In our tests against measurements, in r²SCAN, electronic permittivities of main-group and closed-shell compounds were typically 4% too high (65 crystals), and static ones under 20 were 4% off (85, mostly measured at room temperature)."}, "notes": ["The indices and the reflectance, at normal incidence, hold well below the gap and above the vibrations, and the polarisability is by Clausius and Mossotti's relation. A single permittivity is a mean over directions, and the single index and the reflectance follow from the mean electronic permittivity. The principal indices are listed lowest first, and the birefringence is their spread.", "Tensors have x along a and y in the plane of a and b, and a Born tensor is that of the atom at its site's listed position, with a row for each direction of the field. An element's sites are numbered in the structure's order.", "The listed frequencies are harmonic, at Γ and transverse, with each degenerate set given once. Stability away from Γ wasn't calculated.", "The remaining notes are on the crystal's structure and ground state.", "The gap in r²SCAN+rVV10 is typically 20 to 30% too narrow, by our tests."], "caution": "The crystal's structure or ground state is in some doubt; see the notes after the results.", "values": {"static_permittivity": 7.95, "electronic_permittivity": 4.89, "ionic_permittivity": 3.06, "refractive_index": 2.21, "principal_refractive_indices": [2.031, 2.248, 2.343], "birefringence": 0.312, "reflectance_below_the_gap": 0.142, "electronic_polarisability_Å3_per_formula_unit": 19.1, "static_permittivity_tensor": [[9.76, -0.08, -0.29], [-0.08, 9.16, 0.36], [-0.29, 0.36, 4.92]], "electronic_permittivity_tensor": [[5.46, 0.02, -0.18], [0.02, 5.04, 0.12], [-0.18, 0.12, 4.16]], "born_charges_e": [{"site": "Y", "mean": 3.27, "tensor": [[4.29, 0.11, -0.11], [-0.07, 3.35, 0.05], [0.15, 0.22, 2.17]]}, {"site": "P", "mean": 2.52, "tensor": [[3.43, 0.05, -0.16], [0.26, 2.51, 0.27], [-0.49, 0.13, 1.61]]}, {"site": "S1", "mean": -1.45, "tensor": [[-1.7, 0.08, 0.06], [0.24, -1.82, -0.19], [0.02, -0.1, -0.83]]}, {"site": "S2", "mean": -1.53, "tensor": [[-1.83, -0.31, 0.22], [-0.46, -2.09, 0.31], [0.16, 0.11, -0.69]]}, {"site": "S3", "mean": -1.48, "tensor": [[-1.95, 0.12, -0.09], [0.05, -1.4, -0.28], [-0.07, -0.25, -1.1]]}, {"site": "S4", "mean": -1.32, "tensor": [[-2.24, -0.05, 0.07], [-0.02, -0.56, -0.16], [0.23, -0.11, -1.15]]}], "infrared_active_frequencies_cm-1": [88, 123, 162, 184, 190, 195, 201, 251, 281, 293, 320, 421, 521, 547, 604], "permittivity_that_each_adds": [0.56, 0.09, 0.26, 0.23, 0.35, 0.6, 0.11, 0.09, 0.02, 0.22, 0.12, 0.0, 0.18, 0.09, 0.15], "other_optical_frequencies_cm-1": [91, 95, 100, 125, 136, 151, 175, 189, 212, 239, 257, 276, 287, 311, 420, 532, 544, 611], "highest_polar_longitudinal_frequency_cm-1": 633}, "structure": {"cell": {"a": 6.401, "b": 6.51, "c": 6.852, "alpha": 86.93, "beta": 87.51, "gamma": 84.22}, "sites": [["Y", "2i", 0.2093, 0.2118, 0.0658], ["P", "2i", 0.302, 0.7589, 0.7957], ["S", "2i", 0.0951, 0.0162, 0.7389], ["S", "2i", 0.1168, 0.523, 0.7635], ["S", "2i", 0.3796, 0.7694, 0.085], ["S", "2i", 0.4403, 0.2582, 0.3804]], "relaxed_in": "r²SCAN+rVV10", "starting_structure": "a calculated one from the Alexandria database"}, "ground_state": {"method": "r²SCAN+rVV10", "program": "dft", "energy_above_hull_meV_per_atom": 15, "magnetic_order": "none"}, "notes_on_the_results": {"notes": ["Light that passes straight through the layers has indices of 2.243 and 2.336, which differ by 0.093.", "For a field straight across the layers the static permittivity is 4.92. Of the 3.06 that the ions add to the mean permittivity, 0.60 comes from the vibration at 195 cm⁻¹ (kinetic energy 64% S and 34% Y), 0.56 from that at 88 cm⁻¹ (72% S and 25% Y) and 0.35 from that at 190 cm⁻¹ (55% S and 36% Y). The polar vibrations' mean frequency, weighted by what each adds and taken over inverse squares, is 154 cm⁻¹.", "The lowest optical vibration's kinetic energy is 72% S and 25% Y, and the highest one's 63% P and 37% S.", "The structure's symmetry forbids piezoelectricity.", "The remaining notes are on the crystal's structure and ground state.", "The crystal lies 15 meV per atom above another structure of this formula, a measured one (COD 1536859) in space group I4_1/acd."]}, "run_times": {"this_property": ["r²SCAN+rVV10 finite-difference Γ-point phonons with their ground state (12 atoms, 60 k-points): 82 s on 16 vCPUs (AMD EPYC).", "r²SCAN DFPT permittivity and Born charges with their ground state (12 atoms, 60 k-points, further k-points of its own for the field's response): 27 s on 16 vCPUs (AMD EPYC).", "Together these used 29 vCPU-minutes."]}}